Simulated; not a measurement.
{"formula": "KF", "space_group": "Fm-3m", "property": "the electronic and static permittivities, Born charges and optical vibrations at Γ", "method": {"name": "the dielectric response, starting from the crystal as relaxed in RPBE", "program": "our DFT code", "run_in": "RPBE", "as_run": ["Our DFT code calculated the response to a field and the vibrations at Γ by perturbation theory in RPBE, for the relaxed crystal."], "by_quantity": ["birefringence: RPBE, of the electrons alone, at long wavelengths; in size", "refractive index: RPBE, of the electrons alone, at long wavelengths"], "in_general": "Perturbation theory gives the electronic permittivity and, except in most magnets, the Born charges. Where it can't take the ground state's functional, another stands in. Harmonic vibrations give the ions' part. Against measurements, r²SCAN's electronic permittivity was typically 5% off (HSE06's 2%), at worst 31% high or 66% low, and the top frequency 3%. Across 120 crystals, r²SCAN's static permittivity was typically 4% off below 20, and 21% above. Our DFT code gives the electrons' response and force constants. A repeat uses VASP. Our own scripts take slopes where runs give only forces or Berry phases, impose symmetry and sum rules, find the modes, and apply Gonze and Lee's formulas."}, "notes": ["Our DFT code calculated the response to a field and the vibrations at Γ by perturbation theory in RPBE, for the relaxed crystal."], "values": {"electronic_permittivity": 1.88, "static_permittivity": 7.8, "refractive_index": 1.37, "birefringence": 0, "lowest_optical_vibration_at_Γ_in_cm⁻¹": 138, "highest_vibration_at_Γ_without_the_longitudinal_shift_in_cm⁻¹": 138, "highest_vibration_at_Γ_with_the_longitudinal_shift_in_cm⁻¹": 281}, "structure": {"cell": {"a": 5.583}, "sites": [["K", "4a", 0, 0, 0], ["F", "4b", 0.5, 0.5, 0.5]], "relaxed_in": "RPBE", "starting_structure": "a measured one from the Crystallography Open Database"}, "notes_on_the_results": {"notes": ["Electronic permittivity ε∞, with the ions held: 1.88. Well below the gap and above the vibrations, the mean gives a refractive index of 1.370.", "Born charges in e, as means over directions: K +1.13, F −1.13.", "Static permittivity, with the ions free and the cell held: 7.76. The ions' part comes from the vibration at 138 cm⁻¹, whose kinetic energy is 67% F and 33% K.", "Optical vibrations at Γ, without the longitudinal shift, in cm⁻¹: 138* (×3). Those marked * are infrared-active. With the field that a long polar wave brings, the highest frequency in any direction is 281 cm⁻¹."]}, "run_times": {"this_calculation": ["Our DFT code, RPBE DFPT Γ-point phonons, permittivity and Born charges with their ground state (2 atoms, 6×6×6 k-mesh): 2 s on 4 vCPUs (Intel Xeon)."]}}